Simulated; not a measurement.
{"series": "A free film of a compound in the phase polar orthorhombic (Pca2₁) with (101) faces, 12 layers of cations thick, at its crystal's own lattice, with 1 × (F⁻ added on the polarisation's positive face and O replaced by F on its negative one) in the cell", "what_changes": "the compound", "about": "These values are gathered from the members' own records, and the series may have further members that aren't given here. A pair of members is compared in the methods that have both. The methods disagree on it if two put it in opposite orders, each by more than any stated margin, and it's otherwise too close to tell if one is within that margin. Signs are counted likewise. A percentage is null where the mean size is within the margin. Agreement between methods doesn't show that they're right.", "quantities": [{"quantity": "the mean surface energy of its two faces, against free HF and H2O at 0 K, in J/m²", "methods_and_checks": ["Single points, in VASP unless another code is named, on r²SCAN+rVV10 structures that the learned potential PET-MAD searched, at 0 K with static nuclei. One-shot HSE06 is HSE06's energy and levels on r²SCAN+rVV10's orbitals, without self-consistency. It hasn't been checked against measurements. A search with twice the effort, from another seed, found a lower form, by over 0.02 J/m², in 3 of 34 films with an ending or moved ions that keep their phase. The largest gain was 0.09 J/m², or 8% of their mean surface energy. The records give the forms so found, but a film with no such start may have missed as much."], "members": [{"member": "HfO2", "note": "The bare film that its change counts from is only metastable, 0.42 J/m² over one that has left the phase, in r²SCAN+rVV10.", "r²SCAN+rVV10": 1.376, "r²SCAN": 1.13, "PBEsol": 1.068, "LDA": 1.272, "one-shot HSE06": 1.03}, {"member": "ZrO2", "r²SCAN+rVV10": 1.214, "r²SCAN": 0.99, "PBEsol": 0.951, "LDA": 1.153, "one-shot HSE06": 0.926}, {"member": "Hf0.5Zr0.5O2", "note": "The bare film that its change counts from is only metastable, 0.32 J/m² over one that has left the phase, in r²SCAN+rVV10.", "r²SCAN+rVV10": 1.276, "r²SCAN": 1.043, "PBEsol": 0.998, "LDA": 1.202, "one-shot HSE06": 0.97}], "agreement": {"margin": 0.02, "all methods": {"on_each_member's_sign": {"agree": 3, "disagree": 0}, "on_each_pair's_order": {"agree": 3, "disagree": 0}}, "r²SCAN against r²SCAN+rVV10": {"on_each_member's_sign": {"agree": 3, "disagree": 0}, "on_each_pair's_order": {"agree": 3, "disagree": 0}, "mean_difference": -0.234, "mean_absolute_difference_as_percent_of_the_mean_size": 18.2, "mean_absolute_difference_in_changes_between_members_as_percent_of_their_mean_size": 13.6}, "PBEsol against r²SCAN+rVV10": {"on_each_member's_sign": {"agree": 3, "disagree": 0}, "on_each_pair's_order": {"agree": 3, "disagree": 0}, "mean_difference": -0.283, "mean_absolute_difference_as_percent_of_the_mean_size": 22.0, "mean_absolute_difference_in_changes_between_members_as_percent_of_their_mean_size": 27.8}, "LDA against r²SCAN+rVV10": {"on_each_member's_sign": {"agree": 3, "disagree": 0}, "on_each_pair's_order": {"agree": 3, "disagree": 0}, "mean_difference": -0.0797, "mean_absolute_difference_as_percent_of_the_mean_size": 6.2, "mean_absolute_difference_in_changes_between_members_as_percent_of_their_mean_size": 26.5}, "one-shot HSE06 against r²SCAN+rVV10": {"on_each_member's_sign": {"agree": 3, "disagree": 0}, "on_each_pair's_order": {"agree": 3, "disagree": 0}, "mean_difference": -0.313, "mean_absolute_difference_as_percent_of_the_mean_size": 24.3, "mean_absolute_difference_in_changes_between_members_as_percent_of_their_mean_size": 35.8}}}, {"quantity": "the film's energy over the compound's usual crystal, against free HF and H2O at 0 K, in meV per cation", "methods_and_checks": ["Single points, in VASP unless another code is named, on r²SCAN+rVV10 structures that the learned potential PET-MAD searched, at 0 K with static nuclei. One-shot HSE06 is HSE06's energy and levels on r²SCAN+rVV10's orbitals, without self-consistency. It hasn't been checked against measurements. A search with twice the effort, from another seed, found a lower form, by over 0.02 J/m², in 3 of 34 films with an ending or moved ions that keep their phase. The largest gain was 0.09 J/m², or 8% of their mean surface energy. The records give the forms so found, but a film with no such start may have missed as much."], "members": [{"member": "HfO2", "note": "The bare film that its change counts from is only metastable, 0.42 J/m² over one that has left the phase, in r²SCAN+rVV10.", "r²SCAN+rVV10": 305.2, "r²SCAN": 275.6, "PBEsol": 262.1, "LDA": 289.4, "one-shot HSE06": 266.9}, {"member": "ZrO2", "r²SCAN+rVV10": 268.9, "r²SCAN": 240.9, "PBEsol": 235.7, "LDA": 262.5, "one-shot HSE06": 241.0}, {"member": "Hf0.5Zr0.5O2", "note": "The bare film that its change counts from is only metastable, 0.32 J/m² over one that has left the phase, in r²SCAN+rVV10.", "r²SCAN+rVV10": 283.0, "r²SCAN": 254.3, "PBEsol": 246.3, "LDA": 273.4, "one-shot HSE06": 251.8}], "agreement": {"margin": 3.0, "all methods": {"on_each_member's_sign": {"agree": 3, "disagree": 0}, "on_each_pair's_order": {"agree": 3, "disagree": 0}}, "r²SCAN against r²SCAN+rVV10": {"on_each_member's_sign": {"agree": 3, "disagree": 0}, "on_each_pair's_order": {"agree": 3, "disagree": 0}, "mean_difference": -28.8, "mean_absolute_difference_as_percent_of_the_mean_size": 10.1, "mean_absolute_difference_in_changes_between_members_as_percent_of_their_mean_size": 4.4}, "PBEsol against r²SCAN+rVV10": {"on_each_member's_sign": {"agree": 3, "disagree": 0}, "on_each_pair's_order": {"agree": 3, "disagree": 0}, "mean_difference": -37.7, "mean_absolute_difference_as_percent_of_the_mean_size": 13.2, "mean_absolute_difference_in_changes_between_members_as_percent_of_their_mean_size": 27.3}, "LDA against r²SCAN+rVV10": {"on_each_member's_sign": {"agree": 3, "disagree": 0}, "on_each_pair's_order": {"agree": 3, "disagree": 0}, "mean_difference": -10.6, "mean_absolute_difference_as_percent_of_the_mean_size": 3.7, "mean_absolute_difference_in_changes_between_members_as_percent_of_their_mean_size": 25.9}, "one-shot HSE06 against r²SCAN+rVV10": {"on_each_member's_sign": {"agree": 3, "disagree": 0}, "on_each_pair's_order": {"agree": 3, "disagree": 0}, "mean_difference": -32.5, "mean_absolute_difference_as_percent_of_the_mean_size": 11.4, "mean_absolute_difference_in_changes_between_members_as_percent_of_their_mean_size": 28.7}}}, {"quantity": "the film's gap, in eV", "methods_and_checks": ["Single points, in VASP unless another code is named, on r²SCAN+rVV10 structures that the learned potential PET-MAD searched, at 0 K with static nuclei. One-shot HSE06 is HSE06's energy and levels on r²SCAN+rVV10's orbitals, without self-consistency. The crystals' ionisation energies in HSE06, one-shot or self-consistent, against 9 from photoemission on oxides and GaN: 7% off on average (our mark is 10%), and 3 are too large in size; the changes between them are 71% off (mark 50%), and 24 of 27 go the right way. This missed our marks. A search with twice the effort, from another seed, found a lower form, by over 0.02 J/m², in 3 of 34 films with an ending or moved ions that keep their phase. The largest gain was 0.09 J/m², or 8% of their mean surface energy. The records give the forms so found, but a film with no such start may have missed as much. One-shot gaps are wider than self-consistent ones by 10% in TiO2, 32% in CeO2, and within 5% of them in our other compounds that had both."], "members": [{"member": "HfO2", "note": "The bare film that its change counts from is only metastable, 0.42 J/m² over one that has left the phase, in r²SCAN+rVV10.", "r²SCAN+rVV10": 4.25, "one-shot HSE06": 5.32}, {"member": "ZrO2", "r²SCAN+rVV10": 4.12, "one-shot HSE06": 5.29}, {"member": "Hf0.5Zr0.5O2", "note": "The bare film that its change counts from is only metastable, 0.32 J/m² over one that has left the phase, in r²SCAN+rVV10.", "r²SCAN+rVV10": 3.94, "one-shot HSE06": 5.12}], "agreement": {"margin": 0.05, "one-shot HSE06 against r²SCAN+rVV10": {"on_each_member's_sign": {"agree": 3, "disagree": 0}, "on_each_pair's_order": {"agree": 2, "disagree": 0, "too_close_to_tell": 1}, "mean_difference": 1.14, "mean_absolute_difference_as_percent_of_the_mean_size": 27.8, "mean_absolute_difference_in_changes_between_members_as_percent_of_their_mean_size": 35.5}}}, {"quantity": "the crystal's ionisation energy through the film's faces, as their mean, in eV", "methods_and_checks": ["Single points, in VASP unless another code is named, on r²SCAN+rVV10 structures that the learned potential PET-MAD searched, at 0 K with static nuclei. One-shot HSE06 is HSE06's energy and levels on r²SCAN+rVV10's orbitals, without self-consistency. The crystals' ionisation energies in HSE06, one-shot or self-consistent, against 9 from photoemission on oxides and GaN: 7% off on average (our mark is 10%), and 3 are too large in size; the changes between them are 71% off (mark 50%), and 24 of 27 go the right way. This missed our marks. A search with twice the effort, from another seed, found a lower form, by over 0.02 J/m², in 3 of 34 films with an ending or moved ions that keep their phase. The largest gain was 0.09 J/m², or 8% of their mean surface energy. The records give the forms so found, but a film with no such start may have missed as much. One-shot gaps are wider than self-consistent ones by 10% in TiO2, 32% in CeO2, and within 5% of them in our other compounds that had both."], "members": [{"member": "HfO2", "note": "The bare film that its change counts from is only metastable, 0.42 J/m² over one that has left the phase, in r²SCAN+rVV10.", "r²SCAN+rVV10": 7.28, "one-shot HSE06": 8.03}, {"member": "ZrO2", "r²SCAN+rVV10": 7.11, "one-shot HSE06": 7.85}, {"member": "Hf0.5Zr0.5O2", "note": "The bare film that its change counts from is only metastable, 0.32 J/m² over one that has left the phase, in r²SCAN+rVV10.", "r²SCAN+rVV10": 7.16, "one-shot HSE06": 7.91}], "agreement": {"margin": 0.05, "one-shot HSE06 against r²SCAN+rVV10": {"on_each_member's_sign": {"agree": 3, "disagree": 0}, "on_each_pair's_order": {"agree": 2, "disagree": 0, "too_close_to_tell": 1}, "mean_difference": 0.747, "mean_absolute_difference_as_percent_of_the_mean_size": 10.4, "mean_absolute_difference_in_changes_between_members_as_percent_of_their_mean_size": 5.9}}}, {"quantity": "the energy of the change from the bare film, against free HF and H2O at 0 K, in eV for each pair of charges", "methods_and_checks": ["Single points, in VASP unless another code is named, on r²SCAN+rVV10 structures that the learned potential PET-MAD searched, at 0 K with static nuclei. One-shot HSE06 is HSE06's energy and levels on r²SCAN+rVV10's orbitals, without self-consistency. It hasn't been checked against measurements. A search with twice the effort, from another seed, found a lower form, by over 0.02 J/m², in 3 of 34 films with an ending or moved ions that keep their phase. The largest gain was 0.09 J/m², or 8% of their mean surface energy. The records give the forms so found, but a film with no such start may have missed as much."], "members": [{"member": "HfO2", "note": "The bare film that its change counts from is only metastable, 0.42 J/m² over one that has left the phase, in r²SCAN+rVV10.", "r²SCAN+rVV10": -5.193, "r²SCAN": -5.01, "PBEsol": -4.735, "LDA": -4.95, "one-shot HSE06": -4.645}, {"member": "Hf0.5Zr0.5O2", "note": "The bare film that its change counts from is only metastable, 0.32 J/m² over one that has left the phase, in r²SCAN+rVV10.", "r²SCAN+rVV10": -4.825, "r²SCAN": -4.667, "PBEsol": -4.353, "LDA": -4.488, "one-shot HSE06": -4.278}], "agreement": {"margin": 0.03, "all methods": {"on_each_member's_sign": {"agree": 2, "disagree": 0}, "on_each_pair's_order": {"agree": 1, "disagree": 0}}, "r²SCAN against r²SCAN+rVV10": {"on_each_member's_sign": {"agree": 2, "disagree": 0}, "on_each_pair's_order": {"agree": 1, "disagree": 0}, "mean_difference": 0.171, "mean_absolute_difference_as_percent_of_the_mean_size": 3.4, "mean_absolute_difference_in_changes_between_members_as_percent_of_their_mean_size": 6.8}, "PBEsol against r²SCAN+rVV10": {"on_each_member's_sign": {"agree": 2, "disagree": 0}, "on_each_pair's_order": {"agree": 1, "disagree": 0}, "mean_difference": 0.465, "mean_absolute_difference_as_percent_of_the_mean_size": 9.3, "mean_absolute_difference_in_changes_between_members_as_percent_of_their_mean_size": 3.8}, "LDA against r²SCAN+rVV10": {"on_each_member's_sign": {"agree": 2, "disagree": 0}, "on_each_pair's_order": {"agree": 1, "disagree": 0}, "mean_difference": 0.29, "mean_absolute_difference_as_percent_of_the_mean_size": 5.8, "mean_absolute_difference_in_changes_between_members_as_percent_of_their_mean_size": 25.5}, "one-shot HSE06 against r²SCAN+rVV10": {"on_each_member's_sign": {"agree": 2, "disagree": 0}, "on_each_pair's_order": {"agree": 1, "disagree": 0}, "mean_difference": 0.548, "mean_absolute_difference_as_percent_of_the_mean_size": 10.9, "mean_absolute_difference_in_changes_between_members_as_percent_of_their_mean_size": 0.3}}}, {"quantity": "the mean surface stress, in N/m", "methods_and_checks": ["Single points, in VASP unless another code is named, on r²SCAN+rVV10 structures that the learned potential PET-MAD searched, at 0 K with static nuclei. One-shot HSE06 is HSE06's energy and levels on r²SCAN+rVV10's orbitals, without self-consistency. It hasn't been checked against measurements. A search with twice the effort, from another seed, found a lower form, by over 0.02 J/m², in 3 of 34 films with an ending or moved ions that keep their phase. The largest gain was 0.09 J/m², or 8% of their mean surface energy. The records give the forms so found, but a film with no such start may have missed as much."], "members": [{"member": "HfO2", "note": "The bare film that its change counts from is only metastable, 0.42 J/m² over one that has left the phase, in r²SCAN+rVV10.", "r²SCAN+rVV10": 2.79}, {"member": "ZrO2", "r²SCAN+rVV10": 2.68}, {"member": "Hf0.5Zr0.5O2", "note": "The bare film that its change counts from is only metastable, 0.32 J/m² over one that has left the phase, in r²SCAN+rVV10.", "r²SCAN+rVV10": 2.86}]}, {"quantity": "the vacuum's level beside the polarisation's negative face, over that beside its positive one, in eV", "methods_and_checks": ["Single points, in VASP unless another code is named, on r²SCAN+rVV10 structures that the learned potential PET-MAD searched, at 0 K with static nuclei. One-shot HSE06 is HSE06's energy and levels on r²SCAN+rVV10's orbitals, without self-consistency. It hasn't been checked against measurements. A search with twice the effort, from another seed, found a lower form, by over 0.02 J/m², in 3 of 34 films with an ending or moved ions that keep their phase. The largest gain was 0.09 J/m², or 8% of their mean surface energy. The records give the forms so found, but a film with no such start may have missed as much."], "members": [{"member": "HfO2", "note": "The bare film that its change counts from is only metastable, 0.42 J/m² over one that has left the phase, in r²SCAN+rVV10.", "r²SCAN+rVV10": 0.41, "r²SCAN": 0.41, "PBEsol": 0.41, "LDA": 0.42}, {"member": "ZrO2", "r²SCAN+rVV10": 0.54, "r²SCAN": 0.53, "PBEsol": 0.52, "LDA": 0.53}, {"member": "Hf0.5Zr0.5O2", "note": "The bare film that its change counts from is only metastable, 0.32 J/m² over one that has left the phase, in r²SCAN+rVV10.", "r²SCAN+rVV10": 0.3, "r²SCAN": 0.29, "PBEsol": 0.31, "LDA": 0.31}], "agreement": {"margin": 0.05, "all methods": {"on_each_member's_sign": {"agree": 3, "disagree": 0}, "on_each_pair's_order": {"agree": 3, "disagree": 0}}, "r²SCAN against r²SCAN+rVV10": {"on_each_member's_sign": {"agree": 3, "disagree": 0}, "on_each_pair's_order": {"agree": 3, "disagree": 0}, "mean_difference": -0.00667, "mean_absolute_difference_as_percent_of_the_mean_size": 1.6, "mean_absolute_difference_in_changes_between_members_as_percent_of_their_mean_size": 4.2}, "PBEsol against r²SCAN+rVV10": {"on_each_member's_sign": {"agree": 3, "disagree": 0}, "on_each_pair's_order": {"agree": 3, "disagree": 0}, "mean_difference": -0.00333, "mean_absolute_difference_as_percent_of_the_mean_size": 2.4, "mean_absolute_difference_in_changes_between_members_as_percent_of_their_mean_size": 12.5}, "LDA against r²SCAN+rVV10": {"on_each_member's_sign": {"agree": 3, "disagree": 0}, "on_each_pair's_order": {"agree": 3, "disagree": 0}, "mean_difference": 0.00333, "mean_absolute_difference_as_percent_of_the_mean_size": 2.4, "mean_absolute_difference_in_changes_between_members_as_percent_of_their_mean_size": 8.3}}}, {"quantity": "the polar shift in the film's middle, as a percentage of the crystal's", "methods_and_checks": ["Single points, in VASP unless another code is named, on r²SCAN+rVV10 structures that the learned potential PET-MAD searched, at 0 K with static nuclei. One-shot HSE06 is HSE06's energy and levels on r²SCAN+rVV10's orbitals, without self-consistency. It hasn't been checked against measurements. A search with twice the effort, from another seed, found a lower form, by over 0.02 J/m², in 3 of 34 films with an ending or moved ions that keep their phase. The largest gain was 0.09 J/m², or 8% of their mean surface energy. The records give the forms so found, but a film with no such start may have missed as much."], "members": [{"member": "HfO2", "note": "The bare film that its change counts from is only metastable, 0.42 J/m² over one that has left the phase, in r²SCAN+rVV10.", "r²SCAN+rVV10": 105.0}, {"member": "ZrO2", "r²SCAN+rVV10": 106.0}, {"member": "Hf0.5Zr0.5O2", "note": "The bare film that its change counts from is only metastable, 0.32 J/m² over one that has left the phase, in r²SCAN+rVV10.", "r²SCAN+rVV10": 107.0}]}]}